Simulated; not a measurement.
{"formula": "BaLa4Te5", "space_group": "C2/m", "property": "Bader charges", "method": {"name": "r²SCAN+rVV10, with Bader's analysis of the density", "program": "our DFT code", "known_error": "In our tests on over 100 crystals, our DFT code's and VASP's mean charges of an element differed by 0.01 e in the median, and by about 0.3 e at most, in perchlorates, where our DFT code's match a calculation with all the electrons."}, "notes": ["Sites are numbered by element in the order of the structure's list, and are given only where an element's atoms differ by 0.05 e or more.", "A Bader charge is not an oxidation state: in a salt it's usually smaller, and in an alloy it also counts how the atoms share the space.", "Our own script averages the atoms' charges, and gives any maximum of the density on a bond between two like atoms of a non-metal or metalloid to those atoms.", "Electrons between the atoms, as in an electride, count as an atom's unless the density has a maximum there.", "The values leave out spin–orbit coupling."], "structure": {"cell": {"a": 15.403, "b": 4.623, "c": 11.361, "beta": 119.55}, "sites": [["Ba", "2a", 0, 0, 0], ["La", "4i", 0.2005, 0, 0.7891], ["La", "4i", 0.4044, 0, 0.5998], ["Te", "2c", 0, 0, 0.5], ["Te", "4i", 0.2015, 0, 0.3105], ["Te", "4i", 0.3902, 0, 0.1028]], "relaxed_in": "r²SCAN+rVV10", "starting_structure": "a calculated one from the Alexandria database"}, "values": {"mean_charges_e": {"Ba": 1.27, "La": 1.52, "Te": -1.47}, "charges_of_unlike_sites_e": {"Te1": -1.54, "Te2": -1.48, "Te3": -1.43}, "mean_basin_volumes_Å3": {"Ba": 27.9, "La": 25.2, "Te": 44.6}}, "ground_state": {"method": "r²SCAN+rVV10", "program": "our DFT code", "energy_above_hull_meV_per_atom": 22, "magnetic_order": "none"}, "run_times": {"this_property": ["Our DFT code, r²SCAN+rVV10 single point with Bader charges (10 atoms, 288 k-points): 27 s on 16 vCPUs (AMD EPYC)."]}}